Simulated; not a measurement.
{"formula": "Sr3Mg3Sn8", "space_group": "Immm", "property": "Bader charges", "method": {"name": "r²SCAN, with Bader's analysis of the density", "program": "our DFT code", "known_error": "In our tests on over 100 crystals, our DFT code's and VASP's mean charges of an element differed by 0.01 e in the median, and by about 0.3 e at most, in perchlorates, where our DFT code's match a calculation with all the electrons."}, "notes": ["Sites are numbered by element in the order of the structure's list, and are given only where an element's atoms differ by 0.05 e or more.", "A Bader charge is not an oxidation state: in a salt it's usually smaller, and in an alloy it also counts how the atoms share the space.", "Our own script averages the atoms' charges, and gives any maximum of the density on a bond between two like atoms of a non-metal or metalloid to those atoms.", "Electrons between the atoms, as in an electride, count as an atom's unless the density has a maximum there.", "The values leave out spin–orbit coupling.", "The remaining notes are on the crystal's structure and ground state.", "r²SCAN puts grey tin, the reference for Sn, about 0.1 eV per atom too far below white tin, the metal (against the real difference in Mehl et al., arXiv:2010.07168). So a metal's formation energy can be about 0.1 eV too high for each Sn atom, as our fit to measured intermetallics also finds, with a wide scatter. That changes its energy above the hull only where elemental Sn is a competing phase."], "structure": {"cell": {"a": 4.495, "b": 11.629, "c": 15.639}, "sites": [["Sr", "2a", 0, 0, 0], ["Sr", "4i", 0, 0, 0.2929], ["Mg", "2d", 0.5, 0, 0.5], ["Mg", "4h", 0, 0.2026, 0.5], ["Sn", "8l", 0, 0.3043, 0.1342], ["Sn", "8l", 0, 0.3618, 0.3487]], "relaxed_in": "r²SCAN", "starting_structure": "a calculated one from the Alexandria database"}, "values": {"mean_charges_e": {"Sr": 1.36, "Mg": 1.25, "Sn": -0.98}, "charges_of_unlike_sites_e": {"Mg1": 1.15, "Mg2": 1.3, "Sn1": -1.19, "Sn2": -0.77}, "mean_basin_volumes_Å3": {"Sr": 21.5, "Mg": 11.3, "Sn": 38.8}}, "ground_state": {"method": "r²SCAN", "program": "our DFT code", "energy_above_hull_meV_per_atom": 129, "magnetic_order": "none"}, "run_times": {"this_property": ["Our DFT code, r²SCAN single point with Bader charges (14 atoms, 288 k-points): 26 s on 16 vCPUs (Intel Xeon)."]}}